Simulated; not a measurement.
{"formula": "BaZn(BO3)F", "space_group": "P-6", "property": "point defect", "of": {"defect": "Zn vacancy"}, "method": {"name": "HSE06 supercell at one k-point, with the atoms held where r²SCAN left them after a search in PBEsol, and corrected for its size", "program": "VASP 6.6.1, with our DFT code for the band gap and the permittivities, and pydefect 0.10.1 for the correction", "known_error": "This sort of defect wasn't checked systematically, but donors' levels deeper than 0.1 eV were 0.3 eV from measured ones on average, and anion vacancies' 0.5 eV; it binds localised holes less deeply than our study in r²SCAN, by up to 2 eV in the widest gaps."}, "notes": ["Charges from +2 to −2 were calculated, in a supercell of 56 atoms whose images lie 10.0 Å apart. There, at one mean-value k-point, away from Γ, VASP relaxed 24 defect structures with PBEsol, and then, with r²SCAN, the best at each charge that the defect held. A relaxation stops, often at its first step in the second functional, once it is predicted to gain under 4 meV more in the first or 8 meV in the second, and that gain is counted. One that runs out of steps may have up to 50 meV left. The size correction (after Kumagai and Oba) uses a static permittivity of 8.9 to 11.7 by axis.", "Only the nearest neighbours are listed, so longer bonds may be left out.", "The remaining notes are on the crystal's structure and ground state.", "The gap in r²SCAN is typically 20 to 30% too narrow, by our tests."], "caution": "Some of these results are doubtful; see the notes after them.", "structure": {"cell": {"a": 5.062, "c": 4.294}, "sites": [["Ba", "1a", 0, 0, 0], ["Zn", "1d", "1/3", "2/3", 0.5], ["B", "1f", "2/3", "1/3", 0.5], ["O", "3k", 0.3837, 0.074, 0.5], ["F", "1c", "1/3", "2/3", 0]], "relaxed_in": "r²SCAN", "starting_structure": "a measured one from the Crystallography Open Database"}, "values": {"host_band_gap_eV": 5.47, "stable_charges": null, "transition_levels": [{"charges": "+2/+1", "above_valence_band_eV": null, "below_conduction_band_eV": null}, {"charges": "+1/-1", "above_valence_band_eV": null, "below_conduction_band_eV": null}, {"charges": "-1/-2", "above_valence_band_eV": 1.71, "below_conduction_band_eV": 3.76}]}, "ground_state": {"method": "r²SCAN", "program": "our DFT code", "energy_above_hull_meV_per_atom": 8, "magnetic_order": "none"}, "notes_on_the_results": {"notes": ["VASP then ran HSE06 on four of the defect's structures and on the perfect cell, with the atoms held. Those are the states that were stable in r²SCAN or might become so, and the hybrid hasn't tested any other charge. The valence-band top is the perfect cell's highest level, moved by r²SCAN's step from its k-point to the true top, and the gap of 5.5 eV is HSE06's by our DFT code.", "As the Fermi level rises through the gap, the defect's charge seems to go from +2 to +1, then −1, then −2. (+2/+1) isn't settled, and came out 0.21 eV above the valence-band top and 5.26 eV below the conduction-band bottom. (+1/−1) isn't settled: at a charge of 0, a further hole may well be held like the one before it, but this method can't show by how much. Whatever that state's energy, the charges +1 and −1 cross 0.87 eV above the valence-band top and 4.60 eV below the conduction-band bottom, so the acceptor level is at least that deep. The charge of +1 may not be stable at all, since the state at a charge of 0 may lie lower. (−1/−2) lies 1.71 eV above the valence-band top and 3.76 eV below the conduction-band bottom.", "Counting from the valence-band top, the study from r²SCAN's energies, in the same gap, has (+2/+1) at 0.25 eV; (+1/−1) unsettled at 0.43 eV; (−1/−2) at 2.53 eV. That study's energy at a charge of −1 isn't plain r²SCAN's, whose self-interaction tends to spread a carrier. The trapped hole's energy is taken from its orbital, as calculated in the same structure without that carrier. Not all of that study's levels are settled.", "At a charge of −2, its 3 nearest O (at first 1.95 Å away) move about 0.15 Å outwards, and its 2 nearest F (at first 2.15 Å away) move about 0.2 Å outwards. At a charge of −1, with one unpaired electron and 66% of the atoms' spin on one O, its 3 nearest O (at first 1.95 Å away) move about 0.2 Å outwards, and its 2 nearest F (at first 2.15 Å away) move about 0.1 Å outwards. At a charge of +1, with one unpaired electron and 70% of the atoms' spin on one O, one O atom nearby moves 2.7 Å, into the empty site, and then has 1 O at 1.37 Å. At a charge of +2, one O atom nearby moves 2.6 Å, into the empty site, and then has 2 O at 1.44 to 1.56 Å.", "At a charge of +1, HSE06 leaves a force of 1.4 eV/Å, net of any in the perfect cell, on an atom, so that state might gain up to some tenths of an eV by relaxing. With self-interaction taken out, the study in r²SCAN traps a hole 2.53 eV from the valence-band top, at a charge of −1. Methods can differ by half an eV or more on such a carrier, even on one structure.", "At a charge of 0 at least one starting structure didn't settle, or rearranged the whole cell, and is left out. At a charge of 0 or above, the vacancy's holes can bond the anions around it in many ways. So further starting structures brought those anions together, or moved one towards the empty site. The most promising new structures, if any, were also relaxed in r²SCAN, and count where it finds them clearly lower. A still lower one isn't ruled out. That near the valence-band top, and at so high a charge, (+2/+1) may not lie in the gap at all, given the error of the correction for the cell's size.", "HSE06 often makes so wide a gap too narrow, by a few tenths of an eV or, in the widest, by over 2 eV, so levels may lie further from one edge or both than is given, and one just inside the true gap may be missed."]}, "run_times": {"this_property": ["Our DFT code, r²SCAN single point (7 atoms, 150 k-points): 5 s on 4 vCPUs (Intel Xeon 6975P-C).", "Our DFT code, HSE06 single point with band energies (7 atoms, 80 k-points, bands at 3 k-points): 20 s on 16 vCPUs (AMD EPYC).", "Our DFT code, r²SCAN single point with band energies (7 atoms, 252 k-points, bands at 4 k-points): 7 s on 4 vCPUs (AMD EPYC).", "Our DFT code, r²SCAN DFPT Γ-point phonons, permittivity and Born charges with their ground state (7 atoms, 150 k-points, further k-points of its own for the field's response): 10 s on 16 vCPUs (AMD EPYC).", "pydefect, finite-size charge corrections, 29 runs: 2 to 6 s each on 4 vCPUs, summing to 86 s.", "Its runs, timed or not, include those on the perfect crystal, and the semilocal search for the defect's structures."]}}